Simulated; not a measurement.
{"series": "H₂ molecules in amorphous In–Ga–Zn oxides in which Zn is 1/6 of the cations", "what_changes": "how much of the rest is Ga, in place of In, and the rate of cooling where the members' names differ in it", "about": "These values are gathered from the members' own records, and the series may have further members that aren't given here. A pair of members is compared in the methods that have both. The methods disagree on it if two put it in opposite orders, each by more than any stated margin, and it's otherwise too close to tell if one is within that margin. Signs are counted likewise. A percentage is null where the mean size is within the margin. Agreement between methods doesn't show that they're right.", "quantities": [{"quantity": "the mean over sites of the formation energy at charge 0, where H₂ stays whole, in eV", "methods_and_checks": ["Plane-wave PAW DFT, in periodic amorphous cells of about 72 metal atoms that a learned potential quenched and r²SCAN relaxed. r²SCAN found the structures, and the hybrids are single points there. DD-PBE0 has 1/ε∞ of exact exchange, and HISS is a double range-separated hybrid. \"HSE06, relaxed\" is no single point, but has each structure converged again in HSE06. At each charge DFT relaxed starting structures about the site, and for a full shell that stayed there a learned potential proposed more. The lowest form at the site was taken, which needn't be the lowest in the cell. Where hops were searched, it then settled, step by step, into any lower minimum that it reaches with its electrons kept, either over less than 0.2 eV or, if that minimum is no hop away, by a way no higher than its lowest hop. Values are for the settled form unless they say otherwise. Only intact H₂ was searched, and a split pair may lie lower. Its turning is treated as a harmonic vibration, which is crude in a wide void. A formation energy has the Fermi level at the conduction edge, counts O from ½O₂ and H from ½H₂ at rest, and has Kumagai and Oba's correction for a charge's images. A level (q/q′) is the Fermi level at which those charges tie. Levels are counted from the same method's conduction edge in the perfect cell, with its atoms at rest, so a negative one is in the gap and a positive one in the band. A site that has no such form, as one that traps nothing, has no value. Two sites of a cell that give the same values, as where they lead to one form, count once. The methods share their sites, so they can agree on a difference that is only the sites' scatter, and the margin is only about one standard error of a difference. From each method's conduction edge, 29 levels lay on average 0.57 eV higher in r²SCAN than in the RPA with G₀W₀'s edge, and 0.40 higher in HSE06 (19 and 14% of G₀W₀'s gap). DD-PBE0's and HISS's differed from the RPA's by 2 and 5% of it (root mean squares), though their gaps are 17% wider. In a larger sample r²SCAN's offset from the RPA was about 60% greater in Ga₂O₃ than in In-rich films, and HSE06's 35% (from seven and eight levels), so both probably understate a fall in levels with Ga. Shallow forms may ionise in a larger cell, and are commonest in films with little Ga. We found no measured energy of H₂ in such a film, so that is unchecked. In crystalline ZnO, r²SCAN's harmonic H–H stretch was 1.4% under the one that measured lines imply."], "members": [{"member": "In:Ga:Zn = 5:0:1, cooled at 30 K/ps", "note": "Over 5 of 7 sites, with a standard error of about 0.06.", "r²SCAN": 0.13, "HSE06": 0.23, "DD-PBE0": 0.23, "HISS": 0.16, "HSE06, relaxed": 0.24}, {"member": "In:Ga:Zn = 4:1:1, cooled at 10 K/ps", "note": "Over 5 of 7 sites, with a standard error of about 0.07.", "r²SCAN": 0.16, "HSE06": 0.26, "DD-PBE0": 0.25, "HISS": 0.2, "HSE06, relaxed": 0.26}, {"member": "In:Ga:Zn = 3:2:1, cooled at 10 K/ps", "note": "Over 8 of 8 sites, with a standard error of about 0.04.", "r²SCAN": 0.18, "HSE06": 0.28, "DD-PBE0": 0.27, "HISS": 0.22, "HSE06, relaxed": 0.29}, {"member": "In:Ga:Zn = 2:3:1, cooled at 10 K/ps", "note": "Over 8 of 8 sites, with a standard error of about 0.05.", "r²SCAN": 0.16, "HSE06": 0.27, "DD-PBE0": 0.25, "HISS": 0.21, "HSE06, relaxed": 0.27}, {"member": "In:Ga:Zn = 1:4:1, cooled at 10 K/ps", "note": "Over 8 of 8 sites, with a standard error of about 0.03.", "r²SCAN": 0.19, "HSE06": 0.3, "DD-PBE0": 0.28, "HISS": 0.23, "HSE06, relaxed": 0.3}, {"member": "In:Ga:Zn = 0:5:1, cooled at 10 K/ps", "note": "Over 7 of 8 sites, with a standard error of about 0.05.", "r²SCAN": 0.19, "HSE06": 0.29, "DD-PBE0": 0.27, "HISS": 0.24, "HSE06, relaxed": 0.3}], "agreement": {"margin": 0.1, "all methods": {"on_each_member's_sign": {"agree": 6, "disagree": 0}, "on_each_pair's_order": {"agree": 0, "disagree": 0, "too_close_to_tell": 15}}, "HSE06 against r²SCAN": {"on_each_member's_sign": {"agree": 6, "disagree": 0}, "on_each_pair's_order": {"agree": 0, "disagree": 0, "too_close_to_tell": 15}, "mean_difference": 0.103, "mean_absolute_difference_as_percent_of_the_mean_size": 61.4, "mean_absolute_difference_in_changes_between_members_as_percent_of_their_mean_size": null}, "DD-PBE0 against r²SCAN": {"on_each_member's_sign": {"agree": 6, "disagree": 0}, "on_each_pair's_order": {"agree": 0, "disagree": 0, "too_close_to_tell": 15}, "mean_difference": 0.09, "mean_absolute_difference_as_percent_of_the_mean_size": 53.5, "mean_absolute_difference_in_changes_between_members_as_percent_of_their_mean_size": null}, "HISS against r²SCAN": {"on_each_member's_sign": {"agree": 6, "disagree": 0}, "on_each_pair's_order": {"agree": 0, "disagree": 0, "too_close_to_tell": 15}, "mean_difference": 0.0417, "mean_absolute_difference_as_percent_of_the_mean_size": 24.8, "mean_absolute_difference_in_changes_between_members_as_percent_of_their_mean_size": null}, "HSE06, relaxed against r²SCAN": {"on_each_member's_sign": {"agree": 6, "disagree": 0}, "on_each_pair's_order": {"agree": 0, "disagree": 0, "too_close_to_tell": 15}, "mean_difference": 0.108, "mean_absolute_difference_as_percent_of_the_mean_size": 64.4, "mean_absolute_difference_in_changes_between_members_as_percent_of_their_mean_size": null}}}, {"quantity": "the mean over sites of the barrier of the lowest hop found at charge 0 (from H₂ to one H on metal and a hydroxyl), in eV", "methods_and_checks": ["Plane-wave PAW DFT, in periodic amorphous cells of about 72 metal atoms that a learned potential quenched and r²SCAN relaxed. r²SCAN found the structures, and the hybrids are single points there. DD-PBE0 has 1/ε∞ of exact exchange, and HISS is a double range-separated hybrid. \"HSE06, relaxed\" is no single point, but has each structure converged again in HSE06. At each charge DFT relaxed starting structures about the site, and for a full shell that stayed there a learned potential proposed more. The lowest form at the site was taken, which needn't be the lowest in the cell. Where hops were searched, it then settled, step by step, into any lower minimum that it reaches with its electrons kept, either over less than 0.2 eV or, if that minimum is no hop away, by a way no higher than its lowest hop. Values are for the settled form unless they say otherwise. Only intact H₂ was searched, and a split pair may lie lower. Its turning is treated as a harmonic vibration, which is crude in a wide void. A hop moves an O or H by over 1.5 Å to another site, or changes what an H is bonded to. It keeps any trapped electrons at every minimum and saddle on its way, and in r²SCAN has a barrier back of at least 0.15 eV. Its barrier is r²SCAN's highest saddle over the start, with no zero-point energy or correction for images. Where it has several, those within 0.1 eV of that one were tested too, and some lower ones, as where its prefactor is large. Its rate adds the waiting time over any of them that lengthens the wait by a quarter or more in some method. An untested one may still be the slowest. A rate is along that one way, and counts no time in any minimum but the start. A hop's end may fall further. A single hop may be undone, so these aren't the activation energies of diffusion. A hop is a site's lowest of its sort in r²SCAN, even where the defect would sooner ionise. A site has no value where none of that sort was converged, and may have none where its search suggests a lower one, so those that have one needn't be typical. Nor has it one in a method in which the hop is shallow, with a filled level at its start or a counted saddle over the conduction edge or within 0.3 eV of it. Two sites of a cell that give the same values, as where they lead to one form, count once. The methods share their sites, so they can agree on a difference that is only the sites' scatter, and the margin is only about one standard error of a difference. Against the RPA at the same structures, 36 barriers of defects with H were on average 12% lower in r²SCAN, and 7 to 8% in HSE06 and DD-PBE0, while HISS's scattered by 12%. For 24 of bare vacancies, the root mean square difference was 5% in HSE06 and DD-PBE0, 10% in r²SCAN and 14% in HISS. Converged again in cells eight times as large, in r²SCAN at the lower cutoff, 61 barriers moved by 0.10 eV (root mean square; 12% of their mean), and most where the defect rearranges the film widely. Nine more had saddles whose filled level lay over r²SCAN's conduction edge or within 0.3 eV of it, and at least four of those ionised. Even with their electrons kept at the defect, the nine fell by 25% on average (17% in HSE06 at those structures), and two by over 75%. We found no measured barrier or rate that is known to be this defect's, so these values are unchecked. Models of films' anneals and transistors' drift that were built on like calculations have missed their tests against measurements."], "members": [{"member": "In:Ga:Zn = 5:0:1, cooled at 30 K/ps", "note": "Over 5 of 7 sites, with a standard error of about 0.11.", "r²SCAN": 0.7, "HSE06": 0.71, "DD-PBE0": 0.71, "HISS": 0.83, "HSE06, relaxed": 0.71}, {"member": "In:Ga:Zn = 4:1:1, cooled at 10 K/ps", "note": "Over 5 of 7 sites, with a standard error of about 0.10.", "r²SCAN": 0.47, "HSE06": 0.48, "DD-PBE0": 0.49, "HISS": 0.57, "HSE06, relaxed": 0.48}, {"member": "In:Ga:Zn = 3:2:1, cooled at 10 K/ps", "note": "Over 8 of 8 sites, with a standard error of about 0.06.", "r²SCAN": 0.56, "HSE06": 0.55, "DD-PBE0": 0.56, "HISS": 0.63, "HSE06, relaxed": 0.55}, {"member": "In:Ga:Zn = 2:3:1, cooled at 10 K/ps", "note": "Over 8 of 8 sites, with a standard error of about 0.09.", "r²SCAN": 0.6, "HSE06": 0.62, "DD-PBE0": 0.63, "HISS": 0.68, "HSE06, relaxed": 0.63}, {"member": "In:Ga:Zn = 1:4:1, cooled at 10 K/ps", "note": "Over 8 of 8 sites, with a standard error of about 0.12.", "r²SCAN": 0.75, "HSE06": 0.79, "DD-PBE0": 0.82, "HISS": 0.92, "HSE06, relaxed": 0.79}, {"member": "In:Ga:Zn = 0:5:1, cooled at 10 K/ps", "note": "Over 7 of 8 sites, with a standard error of about 0.08.", "r²SCAN": 0.86, "HSE06": 0.87, "DD-PBE0": 0.89, "HISS": 0.96, "HSE06, relaxed": 0.87}], "agreement": {"margin": 0.16, "all methods": {"on_each_member's_sign": {"agree": 6, "disagree": 0}, "on_each_pair's_order": {"agree": 6, "disagree": 0, "too_close_to_tell": 9}}, "HSE06 against r²SCAN": {"on_each_member's_sign": {"agree": 6, "disagree": 0}, "on_each_pair's_order": {"agree": 6, "disagree": 0, "too_close_to_tell": 9}, "mean_difference": 0.0133, "mean_absolute_difference_as_percent_of_the_mean_size": 2.5, "mean_absolute_difference_in_changes_between_members_as_percent_of_their_mean_size": 10.7}, "DD-PBE0 against r²SCAN": {"on_each_member's_sign": {"agree": 6, "disagree": 0}, "on_each_pair's_order": {"agree": 6, "disagree": 0, "too_close_to_tell": 9}, "mean_difference": 0.0267, "mean_absolute_difference_as_percent_of_the_mean_size": 4.1, "mean_absolute_difference_in_changes_between_members_as_percent_of_their_mean_size": 16.0}, "HISS against r²SCAN": {"on_each_member's_sign": {"agree": 6, "disagree": 0}, "on_each_pair's_order": {"agree": 6, "disagree": 0, "too_close_to_tell": 9}, "mean_difference": 0.108, "mean_absolute_difference_as_percent_of_the_mean_size": 16.5, "mean_absolute_difference_in_changes_between_members_as_percent_of_their_mean_size": 24.8}, "HSE06, relaxed against r²SCAN": {"on_each_member's_sign": {"agree": 6, "disagree": 0}, "on_each_pair's_order": {"agree": 6, "disagree": 0, "too_close_to_tell": 9}, "mean_difference": 0.015, "mean_absolute_difference_as_percent_of_the_mean_size": 2.8, "mean_absolute_difference_in_changes_between_members_as_percent_of_their_mean_size": 11.8}}}, {"quantity": "the mean over sites of log10 of the rate per second of the lowest hop found at charge 0 (from H₂ to one H on metal and a hydroxyl), at 400 °C", "methods_and_checks": ["Plane-wave PAW DFT, in periodic amorphous cells of about 72 metal atoms that a learned potential quenched and r²SCAN relaxed. r²SCAN found the structures, and the hybrids are single points there. DD-PBE0 has 1/ε∞ of exact exchange, and HISS is a double range-separated hybrid. \"HSE06, relaxed\" is no single point, but has each structure converged again in HSE06. At each charge DFT relaxed starting structures about the site, and for a full shell that stayed there a learned potential proposed more. The lowest form at the site was taken, which needn't be the lowest in the cell. Where hops were searched, it then settled, step by step, into any lower minimum that it reaches with its electrons kept, either over less than 0.2 eV or, if that minimum is no hop away, by a way no higher than its lowest hop. Values are for the settled form unless they say otherwise. Only intact H₂ was searched, and a split pair may lie lower. Its turning is treated as a harmonic vibration, which is crude in a wide void. A hop moves an O or H by over 1.5 Å to another site, or changes what an H is bonded to. It keeps any trapped electrons at every minimum and saddle on its way, and in r²SCAN has a barrier back of at least 0.15 eV. Its barrier is r²SCAN's highest saddle over the start, with no zero-point energy or correction for images. Where it has several, those within 0.1 eV of that one were tested too, and some lower ones, as where its prefactor is large. Its rate adds the waiting time over any of them that lengthens the wait by a quarter or more in some method. An untested one may still be the slowest. A rate is along that one way, and counts no time in any minimum but the start. A hop's end may fall further. A single hop may be undone, so these aren't the activation energies of diffusion. A hop is a site's lowest of its sort in r²SCAN, even where the defect would sooner ionise. A site has no value where none of that sort was converged, and may have none where its search suggests a lower one, so those that have one needn't be typical. Nor has it one in a method in which the hop is shallow, with a filled level at its start or a counted saddle over the conduction edge or within 0.3 eV of it. Rates are from harmonic transition-state theory with quantum modes and no thermal expansion, times Skodje and Truhlar's tunnelling factor for a parabolic barrier. A prefactor is one saddle's rate divided by exp(−barrier/kT), so it includes the zero-point energy, which the barrier leaves out. Every method's rate has r²SCAN's prefactor, in which any other mode within 15 cm⁻¹ of zero counts as 15. Two sites of a cell that give the same values, as where they lead to one form, count once. The methods share their sites, so they can agree on a difference that is only the sites' scatter, and the margin is only about one standard error of a difference. Against the RPA at the same structures, 36 barriers of defects with H were on average 12% lower in r²SCAN, and 7 to 8% in HSE06 and DD-PBE0, while HISS's scattered by 12%. For 24 of bare vacancies, the root mean square difference was 5% in HSE06 and DD-PBE0, 10% in r²SCAN and 14% in HISS. Converged again in cells eight times as large, in r²SCAN at the lower cutoff, 61 barriers moved by 0.10 eV (root mean square; 12% of their mean), and most where the defect rearranges the film widely. Nine more had saddles whose filled level lay over r²SCAN's conduction edge or within 0.3 eV of it, and at least four of those ionised. Even with their electrons kept at the defect, the nine fell by 25% on average (17% in HSE06 at those structures), and two by over 75%. We found no measured barrier or rate that is known to be this defect's, so these values are unchecked. Models of films' anneals and transistors' drift that were built on like calculations have missed their tests against measurements."], "members": [{"member": "In:Ga:Zn = 5:0:1, cooled at 30 K/ps", "note": "Over 5 of 7 sites, with a standard error of about 0.33.", "r²SCAN": 7.8, "HSE06": 7.7, "DD-PBE0": 7.7, "HISS": 6.8, "HSE06, relaxed": 7.8}, {"member": "In:Ga:Zn = 4:1:1, cooled at 10 K/ps", "note": "Over 5 of 7 sites, with a standard error of about 0.49.", "r²SCAN": 9.0, "HSE06": 8.8, "DD-PBE0": 8.8, "HISS": 8.2, "HSE06, relaxed": 8.8}, {"member": "In:Ga:Zn = 3:2:1, cooled at 10 K/ps", "note": "Over 8 of 8 sites, with a standard error of about 0.47.", "r²SCAN": 8.3, "HSE06": 8.4, "DD-PBE0": 8.3, "HISS": 7.7, "HSE06, relaxed": 8.3}, {"member": "In:Ga:Zn = 2:3:1, cooled at 10 K/ps", "note": "Over 8 of 8 sites, with a standard error of about 0.69.", "r²SCAN": 7.7, "HSE06": 7.6, "DD-PBE0": 7.5, "HISS": 7.1, "HSE06, relaxed": 7.5}, {"member": "In:Ga:Zn = 1:4:1, cooled at 10 K/ps", "note": "Over 8 of 8 sites, with a standard error of about 0.86.", "r²SCAN": 6.6, "HSE06": 6.4, "DD-PBE0": 6.2, "HISS": 5.4, "HSE06, relaxed": 6.4}, {"member": "In:Ga:Zn = 0:5:1, cooled at 10 K/ps", "note": "Over 7 of 8 sites, with a standard error of about 0.61.", "r²SCAN": 5.5, "HSE06": 5.4, "DD-PBE0": 5.3, "HISS": 4.7, "HSE06, relaxed": 5.4}], "agreement": {"margin": 1.22, "all methods": {"on_each_member's_sign": {"agree": 6, "disagree": 0}, "on_each_pair's_order": {"agree": 6, "disagree": 0, "too_close_to_tell": 9}}, "HSE06 against r²SCAN": {"on_each_member's_sign": {"agree": 6, "disagree": 0}, "on_each_pair's_order": {"agree": 6, "disagree": 0, "too_close_to_tell": 9}, "mean_difference": -0.1, "mean_absolute_difference_as_percent_of_the_mean_size": 1.8, "mean_absolute_difference_in_changes_between_members_as_percent_of_their_mean_size": 7.9}, "DD-PBE0 against r²SCAN": {"on_each_member's_sign": {"agree": 6, "disagree": 0}, "on_each_pair's_order": {"agree": 7, "disagree": 0, "too_close_to_tell": 8}, "mean_difference": -0.183, "mean_absolute_difference_as_percent_of_the_mean_size": 2.4, "mean_absolute_difference_in_changes_between_members_as_percent_of_their_mean_size": 10.1}, "HISS against r²SCAN": {"on_each_member's_sign": {"agree": 6, "disagree": 0}, "on_each_pair's_order": {"agree": 6, "disagree": 0, "too_close_to_tell": 9}, "mean_difference": -0.833, "mean_absolute_difference_as_percent_of_the_mean_size": 11.1, "mean_absolute_difference_in_changes_between_members_as_percent_of_their_mean_size": 18.5}, "HSE06, relaxed against r²SCAN": {"on_each_member's_sign": {"agree": 6, "disagree": 0}, "on_each_pair's_order": {"agree": 7, "disagree": 0, "too_close_to_tell": 8}, "mean_difference": -0.117, "mean_absolute_difference_as_percent_of_the_mean_size": 1.6, "mean_absolute_difference_in_changes_between_members_as_percent_of_their_mean_size": 7.5}}}, {"quantity": "the mean over sites of the barrier of the lowest hop found at charge 0 (H₂ moves to another place), in eV", "methods_and_checks": ["Plane-wave PAW DFT, in periodic amorphous cells of about 72 metal atoms that a learned potential quenched and r²SCAN relaxed. r²SCAN found the structures, and the hybrids are single points there. DD-PBE0 has 1/ε∞ of exact exchange, and HISS is a double range-separated hybrid. \"HSE06, relaxed\" is no single point, but has each structure converged again in HSE06. At each charge DFT relaxed starting structures about the site, and for a full shell that stayed there a learned potential proposed more. The lowest form at the site was taken, which needn't be the lowest in the cell. Where hops were searched, it then settled, step by step, into any lower minimum that it reaches with its electrons kept, either over less than 0.2 eV or, if that minimum is no hop away, by a way no higher than its lowest hop. Values are for the settled form unless they say otherwise. Only intact H₂ was searched, and a split pair may lie lower. Its turning is treated as a harmonic vibration, which is crude in a wide void. A hop moves an O or H by over 1.5 Å to another site, or changes what an H is bonded to. It keeps any trapped electrons at every minimum and saddle on its way, and in r²SCAN has a barrier back of at least 0.15 eV. Its barrier is r²SCAN's highest saddle over the start, with no zero-point energy or correction for images. Where it has several, those within 0.1 eV of that one were tested too, and some lower ones, as where its prefactor is large. Its rate adds the waiting time over any of them that lengthens the wait by a quarter or more in some method. An untested one may still be the slowest. A rate is along that one way, and counts no time in any minimum but the start. A hop's end may fall further. A single hop may be undone, so these aren't the activation energies of diffusion. A hop is a site's lowest of its sort in r²SCAN, even where the defect would sooner ionise. A site has no value where none of that sort was converged, and may have none where its search suggests a lower one, so those that have one needn't be typical. Nor has it one in a method in which the hop is shallow, with a filled level at its start or a counted saddle over the conduction edge or within 0.3 eV of it. Two sites of a cell that give the same values, as where they lead to one form, count once. The methods share their sites, so they can agree on a difference that is only the sites' scatter, and the margin is only about one standard error of a difference. Against the RPA at the same structures, 36 barriers of defects with H were on average 12% lower in r²SCAN, and 7 to 8% in HSE06 and DD-PBE0, while HISS's scattered by 12%. For 24 of bare vacancies, the root mean square difference was 5% in HSE06 and DD-PBE0, 10% in r²SCAN and 14% in HISS. Converged again in cells eight times as large, in r²SCAN at the lower cutoff, 61 barriers moved by 0.10 eV (root mean square; 12% of their mean), and most where the defect rearranges the film widely. Nine more had saddles whose filled level lay over r²SCAN's conduction edge or within 0.3 eV of it, and at least four of those ionised. Even with their electrons kept at the defect, the nine fell by 25% on average (17% in HSE06 at those structures), and two by over 75%. We found no measured barrier or rate that is known to be this defect's, so these values are unchecked. Models of films' anneals and transistors' drift that were built on like calculations have missed their tests against measurements."], "members": [{"member": "In:Ga:Zn = 5:0:1, cooled at 30 K/ps", "note": "Over 5 of 7 sites, with a standard error of about 0.22.", "r²SCAN": 0.88, "HSE06": 0.86, "DD-PBE0": 0.86, "HISS": 0.88, "HSE06, relaxed": 0.85}, {"member": "In:Ga:Zn = 4:1:1, cooled at 10 K/ps", "note": "Over 4 of 7 sites, with a standard error of about 0.34.", "r²SCAN": 1.0, "HSE06": 0.95, "DD-PBE0": 0.94, "HISS": 0.89, "HSE06, relaxed": 0.94}, {"member": "In:Ga:Zn = 3:2:1, cooled at 10 K/ps", "note": "Over 7 of 8 sites, with a standard error of about 0.16.", "r²SCAN": 0.94, "HSE06": 0.91, "DD-PBE0": 0.91, "HISS": 0.91, "HSE06, relaxed": 0.91}, {"member": "In:Ga:Zn = 2:3:1, cooled at 10 K/ps", "note": "Over 8 of 8 sites, with a standard error of about 0.16.", "r²SCAN": 1.01, "HSE06": 1.01, "DD-PBE0": 1.01, "HISS": 1.05, "HSE06, relaxed": 1.01}, {"member": "In:Ga:Zn = 1:4:1, cooled at 10 K/ps", "note": "Over 7 of 8 sites, with a standard error of about 0.22.", "r²SCAN": 1.08, "HSE06": 1.08, "DD-PBE0": 1.09, "HISS": 1.12, "HSE06, relaxed": 1.08}, {"member": "In:Ga:Zn = 0:5:1, cooled at 10 K/ps", "note": "Over 7 of 8 sites, with a standard error of about 0.18.", "r²SCAN": 0.91, "HSE06": 0.89, "DD-PBE0": 0.89, "HISS": 0.89, "HSE06, relaxed": 0.89}], "agreement": {"margin": 0.48, "all methods": {"on_each_member's_sign": {"agree": 6, "disagree": 0}, "on_each_pair's_order": {"agree": 0, "disagree": 0, "too_close_to_tell": 15}}, "HSE06 against r²SCAN": {"on_each_member's_sign": {"agree": 6, "disagree": 0}, "on_each_pair's_order": {"agree": 0, "disagree": 0, "too_close_to_tell": 15}, "mean_difference": -0.02, "mean_absolute_difference_as_percent_of_the_mean_size": 2.1, "mean_absolute_difference_in_changes_between_members_as_percent_of_their_mean_size": null}, "DD-PBE0 against r²SCAN": {"on_each_member's_sign": {"agree": 6, "disagree": 0}, "on_each_pair's_order": {"agree": 0, "disagree": 0, "too_close_to_tell": 15}, "mean_difference": -0.02, "mean_absolute_difference_as_percent_of_the_mean_size": 2.4, "mean_absolute_difference_in_changes_between_members_as_percent_of_their_mean_size": null}, "HISS against r²SCAN": {"on_each_member's_sign": {"agree": 6, "disagree": 0}, "on_each_pair's_order": {"agree": 0, "disagree": 0, "too_close_to_tell": 15}, "mean_difference": -0.0133, "mean_absolute_difference_as_percent_of_the_mean_size": 4.1, "mean_absolute_difference_in_changes_between_members_as_percent_of_their_mean_size": null}, "HSE06, relaxed against r²SCAN": {"on_each_member's_sign": {"agree": 6, "disagree": 0}, "on_each_pair's_order": {"agree": 0, "disagree": 0, "too_close_to_tell": 15}, "mean_difference": -0.0233, "mean_absolute_difference_as_percent_of_the_mean_size": 2.4, "mean_absolute_difference_in_changes_between_members_as_percent_of_their_mean_size": null}}}, {"quantity": "the mean over sites of log10 of the rate per second of the lowest hop found at charge 0 (H₂ moves to another place), at 400 °C", "methods_and_checks": ["Plane-wave PAW DFT, in periodic amorphous cells of about 72 metal atoms that a learned potential quenched and r²SCAN relaxed. r²SCAN found the structures, and the hybrids are single points there. DD-PBE0 has 1/ε∞ of exact exchange, and HISS is a double range-separated hybrid. \"HSE06, relaxed\" is no single point, but has each structure converged again in HSE06. At each charge DFT relaxed starting structures about the site, and for a full shell that stayed there a learned potential proposed more. The lowest form at the site was taken, which needn't be the lowest in the cell. Where hops were searched, it then settled, step by step, into any lower minimum that it reaches with its electrons kept, either over less than 0.2 eV or, if that minimum is no hop away, by a way no higher than its lowest hop. Values are for the settled form unless they say otherwise. Only intact H₂ was searched, and a split pair may lie lower. Its turning is treated as a harmonic vibration, which is crude in a wide void. A hop moves an O or H by over 1.5 Å to another site, or changes what an H is bonded to. It keeps any trapped electrons at every minimum and saddle on its way, and in r²SCAN has a barrier back of at least 0.15 eV. Its barrier is r²SCAN's highest saddle over the start, with no zero-point energy or correction for images. Where it has several, those within 0.1 eV of that one were tested too, and some lower ones, as where its prefactor is large. Its rate adds the waiting time over any of them that lengthens the wait by a quarter or more in some method. An untested one may still be the slowest. A rate is along that one way, and counts no time in any minimum but the start. A hop's end may fall further. A single hop may be undone, so these aren't the activation energies of diffusion. A hop is a site's lowest of its sort in r²SCAN, even where the defect would sooner ionise. A site has no value where none of that sort was converged, and may have none where its search suggests a lower one, so those that have one needn't be typical. Nor has it one in a method in which the hop is shallow, with a filled level at its start or a counted saddle over the conduction edge or within 0.3 eV of it. Rates are from harmonic transition-state theory with quantum modes and no thermal expansion, times Skodje and Truhlar's tunnelling factor for a parabolic barrier. A prefactor is one saddle's rate divided by exp(−barrier/kT), so it includes the zero-point energy, which the barrier leaves out. Every method's rate has r²SCAN's prefactor, in which any other mode within 15 cm⁻¹ of zero counts as 15. Two sites of a cell that give the same values, as where they lead to one form, count once. The methods share their sites, so they can agree on a difference that is only the sites' scatter, and the margin is only about one standard error of a difference. Against the RPA at the same structures, 36 barriers of defects with H were on average 12% lower in r²SCAN, and 7 to 8% in HSE06 and DD-PBE0, while HISS's scattered by 12%. For 24 of bare vacancies, the root mean square difference was 5% in HSE06 and DD-PBE0, 10% in r²SCAN and 14% in HISS. Converged again in cells eight times as large, in r²SCAN at the lower cutoff, 61 barriers moved by 0.10 eV (root mean square; 12% of their mean), and most where the defect rearranges the film widely. Nine more had saddles whose filled level lay over r²SCAN's conduction edge or within 0.3 eV of it, and at least four of those ionised. Even with their electrons kept at the defect, the nine fell by 25% on average (17% in HSE06 at those structures), and two by over 75%. We found no measured barrier or rate that is known to be this defect's, so these values are unchecked. Models of films' anneals and transistors' drift that were built on like calculations have missed their tests against measurements."], "members": [{"member": "In:Ga:Zn = 5:0:1, cooled at 30 K/ps", "note": "Over 5 of 7 sites, with a standard error of about 1.43.", "r²SCAN": 5.6, "HSE06": 5.7, "DD-PBE0": 5.7, "HISS": 5.5, "HSE06, relaxed": 5.8}, {"member": "In:Ga:Zn = 4:1:1, cooled at 10 K/ps", "note": "Over 4 of 7 sites, with a standard error of about 2.75.", "r²SCAN": 4.4, "HSE06": 4.8, "DD-PBE0": 4.8, "HISS": 5.2, "HSE06, relaxed": 4.8}, {"member": "In:Ga:Zn = 3:2:1, cooled at 10 K/ps", "note": "Over 6 of 8 sites, with a standard error of about 1.67.", "r²SCAN": 5.0, "HSE06": 5.2, "DD-PBE0": 5.2, "HISS": 5.2, "HSE06, relaxed": 5.2}, {"member": "In:Ga:Zn = 2:3:1, cooled at 10 K/ps", "note": "Over 8 of 8 sites, with a standard error of about 1.21.", "r²SCAN": 4.9, "HSE06": 4.9, "DD-PBE0": 4.9, "HISS": 4.6, "HSE06, relaxed": 4.9}, {"member": "In:Ga:Zn = 1:4:1, cooled at 10 K/ps", "note": "Over 7 of 8 sites, with a standard error of about 1.63.", "r²SCAN": 4.2, "HSE06": 4.2, "DD-PBE0": 4.1, "HISS": 3.9, "HSE06, relaxed": 4.2}, {"member": "In:Ga:Zn = 0:5:1, cooled at 10 K/ps", "note": "Over 7 of 8 sites, with a standard error of about 1.45.", "r²SCAN": 5.1, "HSE06": 5.3, "DD-PBE0": 5.3, "HISS": 5.3, "HSE06, relaxed": 5.3}], "agreement": {"margin": 3.89, "all methods": {"on_each_member's_sign": {"agree": 6, "disagree": 0}, "on_each_pair's_order": {"agree": 0, "disagree": 0, "too_close_to_tell": 15}}, "HSE06 against r²SCAN": {"on_each_member's_sign": {"agree": 6, "disagree": 0}, "on_each_pair's_order": {"agree": 0, "disagree": 0, "too_close_to_tell": 15}, "mean_difference": 0.15, "mean_absolute_difference_as_percent_of_the_mean_size": 3.1, "mean_absolute_difference_in_changes_between_members_as_percent_of_their_mean_size": null}, "DD-PBE0 against r²SCAN": {"on_each_member's_sign": {"agree": 6, "disagree": 0}, "on_each_pair's_order": {"agree": 0, "disagree": 0, "too_close_to_tell": 15}, "mean_difference": 0.133, "mean_absolute_difference_as_percent_of_the_mean_size": 3.4, "mean_absolute_difference_in_changes_between_members_as_percent_of_their_mean_size": null}, "HISS against r²SCAN": {"on_each_member's_sign": {"agree": 6, "disagree": 0}, "on_each_pair's_order": {"agree": 0, "disagree": 0, "too_close_to_tell": 15}, "mean_difference": 0.0833, "mean_absolute_difference_as_percent_of_the_mean_size": 6.5, "mean_absolute_difference_in_changes_between_members_as_percent_of_their_mean_size": null}, "HSE06, relaxed against r²SCAN": {"on_each_member's_sign": {"agree": 6, "disagree": 0}, "on_each_pair's_order": {"agree": 0, "disagree": 0, "too_close_to_tell": 15}, "mean_difference": 0.167, "mean_absolute_difference_as_percent_of_the_mean_size": 3.4, "mean_absolute_difference_in_changes_between_members_as_percent_of_their_mean_size": null}}}]}